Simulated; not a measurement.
{"formula": "V8Rh", "space_group": "I4/mmm", "property": "relaxed structure and formation energy", "method": {"name": "r²SCAN", "program": "dft", "known_error": "On alloys and other crystals with few anions or none in our tests, it missed measured formation enthalpies by 0.05 eV per atom and volumes by 1.5% on average. Its competing phases and elements may have used one too. Put on one zero, their energies agreed within 0.13 meV per atom in nine of ten, but about one magnetic run in fifty ended in another state."}, "notes": ["A learned potential took the relaxation's first steps, and DFT finished it. No distortion of lower symmetry was looked for, except any that an order of spins or orbitals brings, so the crystal may be unstable against one.", "The hull is built from a list of measured and predicted phases of these elements, in the same method. Most of those were relaxed by a learned potential and then loosely by DFT, which in a few left the potential's cell as it was.", "In our tests the cohesive energies of 22 transition metals missed by 0.4 eV per atom on average, and a compound carries its elements' errors in proportion.", "The states at the Fermi level are averaged over about 0.1 eV.", "A label such as V1 counts that element's sites, in the structure's order.", "The formation energy is relative to bcc V and fcc Rh.", "Our list of phases has no other structure of this formula, so none was compared."], "caution": "Some of these results are doubtful; see the notes after them.", "values": {"formation_energy_eV_per_atom": -0.189, "energy_above_hull_meV_per_atom": 2, "cohesive_energy_eV_per_atom": 4.95, "band_gap_eV": 0.0, "states_at_fermi_level_per_eV_per_atom": 1.14, "unenhanced_sommerfeld_coefficient_mJ_per_K2_per_mol_of_atoms": 2.68, "density_g_per_cm3": 7.13, "volume_Å3_per_atom": 13.21, "magnetic_order": "ferromagnetic", "kind_of_order_is_decided_in_this_method": false, "net_moment_μB_per_formula_unit": 0.41, "dimensions_of_bonding": 3, "is_polar": false, "nearest_neighbours_Å": {"V–V": 2.53, "V–Rh": 2.61}, "neighbours": {"V1": "12 V (6 at 2.53 to 2.58 and 6 at 2.95 to 3.02 Å) and 2 Rh at 2.61 Å", "V2": "13 V (8 at 2.57 to 2.58 and 5 at 2.95 to 2.99 Å) and 1 Rh at 2.98 Å", "Rh": "12 V (8 at 2.61 and 4 at 2.98 Å) and 2 Rh at 2.99 Å"}, "lowest_mixture_of_other_formulas": [{"formula": "V7Rh", "space_group": "I4/mmm", "share_of_atoms": 0.667, "formation_energy_eV_per_atom": -0.214, "structure_is_from": "Alexandria"}, {"formula": "V11Rh", "space_group": "Immm", "share_of_atoms": 0.333, "formation_energy_eV_per_atom": -0.146, "structure_is_by_analogy": true}], "energy_above_that_mixture_meV_per_atom": 2}, "structure": {"cell": {"a": 8.923, "c": 2.987}, "sites": [["V", "8h", 0.3307, 0.3307, 0], ["V", "8i", 0.3339, 0, 0], ["Rh", "2a", 0, 0, 0]], "relaxed_in": "r²SCAN", "before_relaxation": {"source": "a calculated one from the Open Quantum Materials Database", "space_group": "I4/mmm", "cell": {"a": 8.929, "c": 2.979}, "sites": [["V", "8h", 0.3305, 0.3305, 0], ["V", "8i", 0.3335, 0, 0], ["Rh", "2a", 0, 0, 0]]}}, "notes_on_the_results": {"notes": ["The relaxed crystal is itself among the listed phases, one from OQMD.", "The magnetic order is undecided, since the lowest states are too close to rank with confidence. DFT often gives a metal weak moments that the real one lacks, so this one's may not be real."]}, "run_times": {"relaxation_and_ground_state": ["The learned potential PET-OMat, first guess at the structure, which DFT may not use (9 atoms): 7 s on 4 vCPUs (Intel Xeon).", "r²SCAN single point, 9 runs: from 7 s (9 atoms, 375 k-points, light settings) to 37 s (9 atoms, 768 k-points, spin-polarised) on 4 vCPUs (AMD EPYC), summing to 2.5 min.", "r²SCAN single point, 5 runs (spin-polarised, light settings): from 9 s (9 atoms, 375 k-points) to 33 s (18 atoms, 160 k-points) on 16 vCPUs (AMD EPYC), summing to 2.1 min.", "r²SCAN relaxation (9 atoms, 375 k-points, spin-polarised, 5 steps): 14 s on 16 vCPUs (AMD EPYC).", "r²SCAN single point with band energies (9 atoms, 768 k-points, bands at 229 k-points, spin-polarised): 26 s on 16 vCPUs (AMD EPYC).", "Together these used 55 vCPU-minutes."]}}